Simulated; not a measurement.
{"formula": "Sb(CH3)(N3)2", "space_group": "P-1", "property": "Mössbauer parameters", "of": {"nucleus": "121Sb"}, "method": {"name": "r²SCAN+rVV10", "program": "dft", "known_error": "In our tests its isomer shifts missed 16 measured ones by 0.5 mm/s on average, and its quadrupole couplings missed 83 measured ones of various elements, three of them Sb's, by 10% in the median."}, "notes": ["The parameters are for atoms at rest. Velocities are for the γ ray of 37.13 keV. The coupling is eQVzz, for the ground level's tabulated quadrupole moment Q of −543 mb (Stone, IAEA, INDC(NDS)-0833, 2021).", "The isomer shift is against InSb, from the density at the nucleus by a straight line that is fitted to the measured shifts of 16 sites. In our tests that line put InSb itself at +0.47 mm/s, and not at zero. How well it ranks similar crystals hasn't been tested.", "Spin–orbit coupling is left out, which can move the gradients at and beside Sb. In our tests it moved some heavy elements' by next to nothing, and Bi's in Bi₂Se₃ by over half.", "The remaining notes are on the crystal's structure and ground state.", "r²SCAN makes azides too stable beside N₂. So an azide can seem stable though the real one would release energy by giving off N₂.", "The gap in r²SCAN+rVV10 is typically 20 to 30% too narrow, by our tests."], "values": {"sites": {"Sb": {"isomer_shift_mm_per_s": -4.97, "quadrupole_coupling_mm_per_s": 31.53, "Vzz_1e21_V_per_m2": -71.9, "asymmetry": 0.2, "Vzz_axis": "at 12° to its shortest bond (to C)"}}}, "structure": {"cell": {"a": 5.63, "b": 6.852, "c": 7.811, "alpha": 100.3, "beta": 107.53, "gamma": 99.98}, "sites": [["Sb", "2i", 0.0482, 0.4596, 0.2583], ["C", "2i", 0.3412, 0.7148, 0.8553], ["N", "2i", 0.0423, 0.321, 0.9193], ["N", "2i", 0.0369, 0.8601, 0.1507], ["N", "2i", 0.0628, 0.3274, 0.5462], ["N", "2i", 0.1091, 0.0326, 0.2125], ["N", "2i", 0.2377, 0.2496, 0.6082], ["N", "2i", 0.4002, 0.173, 0.6614], ["H", "2i", 0.3692, 0.8339, 0.9772], ["H", "2i", 0.3845, 0.7837, 0.7495], ["H", "2i", 0.4662, 0.6133, 0.8944]], "relaxed_in": "r²SCAN+rVV10", "starting_structure": "a measured one from the Crystallography Open Database"}, "ground_state": {"method": "r²SCAN+rVV10", "program": "dft", "energy_above_hull_meV_per_atom": 461, "magnetic_order": "none"}, "notes_on_the_results": {"notes": ["By Löwdin's projections, Sb's valence shell holds 1.73 s and 2.12 p electrons, of which the p orbital along the axis of Vzz holds 1.04 electrons, and the two across it 0.54 each on average. These counts move charge from anions to cations, so they compare only between sites with like neighbours, and to about 0.03 electron. In our tests such counts followed large changes of a gradient, but not always those of about 10%. In a few test crystals an s electron was worth about −19 mm/s of shift, and a p electron +1.", "The remaining notes are on the crystal's structure and ground state.", "Its volume ends 5% smaller than in the measured structure from which it began. The calculation leaves out thermal and zero-point expansion."]}, "run_times": {"this_property": ["r²SCAN+rVV10 single point with electric field gradients (22 atoms, 144 k-points): 12 s on 16 vCPUs (AMD EPYC).", "r²SCAN+rVV10 single point (22 atoms, 144 k-points): 15 s on 16 vCPUs (AMD EPYC).", "Together these used 7.2 vCPU-minutes."]}}